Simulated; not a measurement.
{"series": "adsorption of a growth species, as the reaction changes (crystal: GaN; face: (0001); cover: H; with one top atom in four uncovered)", "what_changes": "the reaction", "about": "These values are gathered from the members' own records, and the series may have further members that aren't given here. A pair of members is compared in the methods that have both. The methods disagree on it if two put it in opposite orders, each by more than any stated margin, and it's otherwise too close to tell if one is within that margin. Signs are counted likewise. A percentage is null where the mean size is within the margin. Agreement between methods doesn't show that they're right.", "quantities": [{"quantity": "the adsorption energy, in eV", "methods_and_checks": ["Plane-wave PAW DFT on slabs in the DFT code, with no zero-point terms. A learned potential proposed the structures, r²SCAN+rVV10 converged them, and any other method is a single point on those. This sort of step hasn't been checked against measurements. Where 17 of our saddles' energies from the gas were set against experiments, mostly for small molecules on silicon and metals, r²SCAN+rVV10 was off by 0.38 eV on average (70% of their mean size), and too low in 16. On the same structures the error was 0.30 eV (55%) in rev-vdW-DF2, 0.28 eV (51%) in RPBE. RPBE has no dispersion term, so can put a state that dispersion binds, as it does a large adsorbed molecule, far too high. The methods' agreement is therefore also counted without it."], "members": [{"member": "AlCH₃(g) → AlCH₃*", "r²SCAN+rVV10": -3.02, "HSE06-D3(BJ)": -3.03, "rev-vdW-DF2": -2.63, "RPBE": -2.19, "ωB97M-V": -2.66}, {"member": "GaCH₃(g) → GaCH₃*", "r²SCAN+rVV10": -2.5, "HSE06-D3(BJ)": -2.52, "rev-vdW-DF2": -2.09, "RPBE": -1.57, "ωB97M-V": -2.2}, {"member": "GaCl(g) → GaCl*", "r²SCAN+rVV10": -1.85, "HSE06-D3(BJ)": -1.99, "rev-vdW-DF2": -1.6, "RPBE": -0.88, "ωB97M-V": -1.72}, {"member": "GaH(g) → GaH*", "r²SCAN+rVV10": -2.51, "HSE06-D3(BJ)": -2.49, "rev-vdW-DF2": -2.08, "RPBE": -1.61, "ωB97M-V": -2.16}, {"member": "InCH₃(g) → InCH₃*", "r²SCAN+rVV10": -2.35, "HSE06-D3(BJ)": -2.42, "rev-vdW-DF2": -1.97, "RPBE": -1.37, "ωB97M-V": -2.21}], "agreement": {"margin": 0.03, "all methods but RPBE": {"on_each_member's_sign": {"agree": 5, "disagree": 0}, "on_each_pair's_order": {"agree": 7, "disagree": 1, "too_close_to_tell": 2}}, "all methods": {"on_each_member's_sign": {"agree": 5, "disagree": 0}, "on_each_pair's_order": {"agree": 7, "disagree": 2, "too_close_to_tell": 1}}, "HSE06-D3(BJ) against r²SCAN+rVV10": {"on_each_member's_sign": {"agree": 5, "disagree": 0}, "on_each_pair's_order": {"agree": 9, "disagree": 0, "too_close_to_tell": 1}, "mean_difference": -0.044, "mean_absolute_difference_as_percent_of_the_mean_size": 2.1, "mean_absolute_difference_in_changes_between_members_as_percent_of_their_mean_size": 15.2}, "rev-vdW-DF2 against r²SCAN+rVV10": {"on_each_member's_sign": {"agree": 5, "disagree": 0}, "on_each_pair's_order": {"agree": 9, "disagree": 0, "too_close_to_tell": 1}, "mean_difference": 0.372, "mean_absolute_difference_as_percent_of_the_mean_size": 15.2, "mean_absolute_difference_in_changes_between_members_as_percent_of_their_mean_size": 15.6}, "ωB97M-V against r²SCAN+rVV10": {"on_each_member's_sign": {"agree": 5, "disagree": 0}, "on_each_pair's_order": {"agree": 7, "disagree": 1, "too_close_to_tell": 2}, "mean_difference": 0.256, "mean_absolute_difference_as_percent_of_the_mean_size": 10.5, "mean_absolute_difference_in_changes_between_members_as_percent_of_their_mean_size": 26.8}, "RPBE against r²SCAN+rVV10": {"on_each_member's_sign": {"agree": 5, "disagree": 0}, "on_each_pair's_order": {"agree": 9, "disagree": 0, "too_close_to_tell": 1}, "mean_difference": 0.922, "mean_absolute_difference_as_percent_of_the_mean_size": 37.7, "mean_absolute_difference_in_changes_between_members_as_percent_of_their_mean_size": 14.8}}}]}